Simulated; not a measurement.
{"formula": "H2S", "space_group": "Pbcm", "property": "relaxed structure and formation energy", "method": {"name": "r²SCAN+rVV10", "program": "dft", "known_error": "On molecular and organic crystals with hydrogen in our tests, none with a Hubbard U, it put 14 formation energies 0.1 eV per atom below their measured enthalpies, and made volumes 5% too small, on average. Its competing phases and elements may have used any of our builds. Put on one zero, their energies agreed within 0.13 meV per atom in nine of ten, but about one magnetic run in fifty ended in another state."}, "notes": ["A learned potential took the relaxation's first steps, and DFT finished it. No distortion of lower symmetry was looked for, except any that an order of spins or orbitals brings, so the crystal may be unstable against one.", "The hull is built from a list of measured and predicted phases of these elements, in the same method. Most of those were relaxed by a learned potential and then loosely by DFT, which in a few left the potential's cell as it was.", "The formation energy leaves out zero-point energy, which matters with so much hydrogen.", "The cohesive energy is relative to free atoms, and not to free molecules.", "A label such as H1 counts that element's sites, in the structure's order.", "In a crystal of molecules, the gap in r²SCAN+rVV10 was typically 35 to 45% narrower than by G₀W₀ in our tests."], "values": {"formation_energy_eV_per_atom": -0.176, "energy_above_hull_meV_per_atom": 0, "cohesive_energy_eV_per_atom": 2.76, "band_gap_eV": 4.79, "gap_is_direct": false, "least_direct_gap_eV": 4.82, "density_g_per_cm3": 1.34, "volume_Å3_per_atom": 14.03, "magnetic_order": "none", "dimensions_of_bonding": 0, "is_polar": false, "nearest_neighbours_Å": {"H–S": 1.35}, "neighbours": {"H1": "1 S at 1.36 Å, facing 1 S at 2.51 Å (S–H···S 165°)", "H2": "1 S at 1.35 Å, facing 1 S at 2.61 Å (S–H···S 166°)", "H3": "1 S at 1.35 Å, facing 1 S at 2.54 Å (S–H···S 164°)", "S1": "2 H at 1.35 and 1.36 Å (94° apart)", "S2": "2 H at 1.35 Å (94° apart)"}, "lowest_mixture_of_other_formulas": [{"formula": "H3S2", "space_group": "P1", "share_of_atoms": 0.833, "formation_energy_eV_per_atom": -0.129, "structure_is_from": "Alexandria"}, {"formula": "H2", "space_group": "I4/mmm", "share_of_atoms": 0.167, "formation_energy_eV_per_atom": -0.004, "structure_is_from": "the Materials Project"}], "energy_above_that_mixture_meV_per_atom": -67}, "measured": ["Measured on H2S (phase not stated): density 1.217 g/cm³ (78 K).", "Measured on H2S (P42): volume 15.50 Å³/atom (diffraction)."], "structure": {"cell": {"a": 4.008, "b": 12.934, "c": 6.495}, "sites": [["H", "4d", 0.1852, 0.2209, 0.25], ["H", "4d", 0.2025, 0.0677, 0.25], ["H", "8e", 0.3177, 0.6237, 0.598], ["S", "4d", 0.0363, 0.6416, 0.25], ["S", "4d", 0.4591, 0.3953, 0.25]], "relaxed_in": "r²SCAN+rVV10", "before_relaxation": {"source": "a calculated one from the Materials Project", "space_group": "Pbcm", "cell": {"a": 4.146, "b": 13.123, "c": 6.637}, "sites": [["H", "4d", 0.1761, 0.2208, 0.25], ["H", "4d", 0.1943, 0.0709, 0.25], ["H", "8e", 0.3169, 0.6234, 0.6016], ["S", "4d", 0.0373, 0.6431, 0.25], ["S", "4d", 0.4691, 0.396, 0.25]]}}, "notes_on_the_results": {"notes": ["The strongest bonds, judged by their lengths, form separate H₂S groups, and the shortest contact between those is H–S at 2.51 Å. Between atoms other than H it is S–S at 3.61 Å.", "The formation energy is relative to H₂ molecules and orthorhombic S₈.", "Another structure of this formula, one from the Materials Project in space group Ibca, lies 5 meV per atom above the crystal, which counts as a tie, and has nearly the same volume.", "The relaxed crystal is itself among the listed phases, one from the Materials Project, and the Materials Project or the COD lists a sample in its space group.", "No moments survive from a start with parallel spins.", "The band gap is indirect, from a point near k = (0.5, 0, 0.4) to the zone-boundary point k = (0.5, 0, 0). The least direct gap lies at the zone-boundary point k = (0.5, 0, 0). Here k is in the reciprocal axes of the conventional cell."]}, "run_times": {"relaxation_and_ground_state": ["r²SCAN+rVV10 single point (24 atoms, 24 k-points, spin-polarised): 9 s on 4 vCPUs (Intel Xeon 6975P-C).", "r²SCAN+rVV10 relaxation (24 atoms, 24 k-points, 8 steps): 28 s on 4 vCPUs (Intel Xeon 6975P-C).", "r²SCAN+rVV10 relaxation (24 atoms, 112 k-points, 2 steps): 5 s on 16 vCPUs (AMD EPYC).", "r²SCAN+rVV10 single point with band energies, 2 runs (24 atoms, 30 k-points): 25 s (bands at 11 k-points) and 27 s (bands at 58 k-points) on 4 vCPUs.", "Together these used 7.3 vCPU-minutes."]}}